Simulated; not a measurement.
{"formula": "NbPd6Sb", "space_group": "P4/mmm", "property": "plasma frequency and Fermi velocity", "method": {"name": "r²SCAN", "program": "The DFT code and BoltzTraP2 26.3.1", "known_error": "In our tests on 28 metals, its plasma frequencies missed the measured ones by 13% in the median and were mostly too high, most of all in the magnets Fe and FeSn, at 1.7 and 2.6 times the measured."}, "notes": ["BoltzTraP2 interpolated the bands from 164 irreducible k-points. The sums over the Fermi surface are at 300 K, without spin–orbit coupling. The plasma frequency is Drude's, unscreened. All electrons are taken to have one mean free path λ, which isn't calculated. Correlations that make electrons heavier are left out."], "values": {"plasma_frequency_eV": 3.47, "rms_fermi_velocity_1e5_m_per_s": 3.48, "resistivity_times_mean_free_path_1e-16_ohm_m2": 16.0, "lowest_plasma_frequency_eV": 3.27, "highest_plasma_frequency_eV": 3.57, "resistivity_times_mean_free_path_along_best_axis_1e-16_ohm_m2": 15.5, "resistivity_times_mean_free_path_along_worst_axis_1e-16_ohm_m2": 17.0}, "structure": {"cell": {"a": 3.97, "c": 8.034}, "sites": [["Nb", "1a", 0, 0, 0], ["Pd", "1c", 0.5, 0.5, 0], ["Pd", "1d", 0.5, 0.5, 0.5], ["Pd", "4i", 0, 0.5, 0.2362], ["Sb", "1b", 0, 0, 0.5]], "relaxed_in": "r²SCAN", "starting_structure": "a calculated one from the Alexandria database"}, "ground_state": {"method": "r²SCAN", "program": "dft", "energy_above_hull_meV_per_atom": 50, "magnetic_order": "none"}, "notes_on_the_results": {"notes": ["The plasma frequency is 3.57 eV in the ab plane and 3.27 along c, with a root mean square of 3.47. On their own k-mesh, these sums have 0.60 states per eV and atom at the Fermi level.", "The resistivity times λ is 15.5 × 10⁻¹⁶ Ω m² in the ab plane and 17.0 along c, with a harmonic mean of 16.0."]}, "run_times": {"this_property": ["r²SCAN single point with band energies, 2 runs (8 atoms, 384 k-points): 19 s (bands at 72 k-points) and 26 s (bands at 164 k-points) on 4 vCPUs (AMD EPYC).", "r²SCAN single point with band energies (8 atoms, 384 k-points, bands at 320 k-points): 13 s on 16 vCPUs (AMD EPYC).", "BoltzTraP2, band interpolation and Boltzmann transport, 2 runs (8 atoms, 4 bands): 3 s (72 irreducible k-points) and 3 s (164 irreducible k-points) on 4 vCPUs (AMD EPYC).", "Together these used 6.9 vCPU-minutes."]}}